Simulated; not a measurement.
{"formula": "Ni3Al", "space_group": "Pm-3m", "property": "surface energy and work function", "of": {"face": "(1 0 0)", "terminations": ["2 Ni, with NiAl at 1.76 Å beneath it as cut", "NiAl, with 2 Ni at 1.76 Å beneath it as cut"]}, "method": {"name": "r²SCAN on a slab", "program": "dft", "known_error": "In our r²SCAN tests on four faces of Fe and Ni, work functions were 0.25 to 1.0 eV too low, and Fe's mean surface energy matched measurement; other magnets' are untested."}, "notes": ["The slab was started in the crystal's magnetic order, and no other was tried at the face.", "The surface stress is rough: in our test on one face of a metal, it went from 0.8 to 1.9 N/m with the mesh and the thickness.", "The moments are sizes, for each element's outermost atoms, however deep those lie. Each is within a sphere whose radius is about 0.4 of its atom's shortest bond, so a change in that bond at the face changes the value by that alone.", "The cut breaks 32.2 Ni–Al (2.49 Å) and 32.2 Ni–Ni (2.49 Å) bonds per nm², for the two new faces together.", "The slab's two sides differ, so its energy and stress are their means, and any pair of numbers is in the order of the terminations.", "The slab is bare and stoichiometric. A learned potential (PET-OMat) chose its cut and starting positions, from which r²SCAN relaxed it, with its middle held. A reconstruction may have been missed, and no other thickness was tried.", "The remaining notes are on the crystal's structure and ground state.", "r²SCAN can give a metal moments that are too large, or that the real one lacks, and can choose the wrong order."], "structure": {"cell": {"a": 3.526}, "sites": [["Ni", "3c", 0, 0.5, 0.5], ["Al", "1a", 0, 0, 0]], "relaxed_in": "r²SCAN", "starting_structure": "a calculated one from the Materials Project", "slab": {"atoms": 12, "thickness_A": 10.6, "surface_cell": {"a": 3.53, "b": 3.53, "gamma": 90.0}}}, "values": {"mean_surface_energy_J_per_m2": 2.46, "work_function_eV": [4.71, 4.59], "mean_tensile_surface_stress_averaged_over_directions_N_per_m": 1.8, "outer_atoms_move_out_from_slab_middle_A": [{"Ni": -0.07}, {"Ni": -0.08, "Al": -0.05}], "moment_within_spheres_of_topmost_atoms_μB": [{"Ni": 0.58}, {"Ni": 0.01}], "their_moment_within_spheres_in_the_crystal_μB": [{"Ni": 0.36}, {"Ni": 0.36}]}, "ground_state": {"method": "r²SCAN", "program": "dft", "energy_above_hull_meV_per_atom": 0, "magnetic_order": "ferromagnetic"}, "run_times": {"this_property": ["The learned potential PET-OMat, first guess at the structure, which DFT may not use (4 atoms): 9 s on 4 vCPUs (Intel Xeon).", "The learned potential PET-OMat, screening and relaxations of candidate slabs, 3 runs (at most 96 atoms): from 26 s (1 face) to 82 s (8 faces) on 16 vCPUs, summing to 2.2 min.", "r²SCAN relaxation in a fixed cell, 4 runs (spin-polarised, cell with vacuum, 4 steps): from 38 s (12 atoms, 121 k-points) to 5.9 min (40 atoms, 48 k-points) on 16 vCPUs, summing to 12 min.", "r²SCAN single point, 5 runs (spin-polarised): from 33 s (24 atoms, 121 k-points, cell with vacuum) to 3.5 min (40 atoms, 88 k-points, cell with vacuum) on 16 vCPUs (AMD EPYC), summing to 7.8 min.", "r²SCAN single point, 3 runs (4 atoms, spin-polarised): from 29 s (4,864 k-points) to 87 s (4,576 k-points) on 4 vCPUs (AMD EPYC), summing to 3.1 min.", "Together these used 6.1 vCPU-hours.", "These runs were for 4 cuts of its faces together."]}}